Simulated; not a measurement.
{"formula": "Sc4Si2C", "space_group": "C2/m", "property": "Bader charges", "method": {"name": "r²SCAN, with Bader's analysis of the density", "program": "our DFT code", "known_error": "In our tests on over 100 crystals, our DFT code's and VASP's mean charges of an element differed by 0.01 e in the median, and by about 0.3 e at most, in perchlorates, where our DFT code's match a calculation with all the electrons."}, "notes": ["A Bader charge is not an oxidation state: in a salt it's usually smaller, and in an alloy it also counts how the atoms share the space.", "Our own script averages the atoms' charges, and gives any maximum of the density on a bond between two like atoms of a non-metal or metalloid to those atoms.", "Electrons between the atoms, as in an electride, count as an atom's unless the density has a maximum there."], "caution": "The crystal's structure or ground state is in some doubt; see the notes after the results.", "values": {"mean_charges_e": {"Sc": 1.48, "Si": -1.79, "C": -2.33}, "mean_basin_volumes_Å3": {"Sc": 12.0, "Si": 27.8, "C": 18.8}}, "structure": {"cell": {"a": 10.645, "b": 3.646, "c": 7.596, "beta": 123.92}, "sites": [["Sc", "4i", 0.0844, 0, 0.3461], ["Sc", "4i", 0.341, 0, 0.9302], ["Si", "4i", 0.3763, 0, 0.3449], ["C", "2a", 0, 0, 0]], "relaxed_in": "r²SCAN", "starting_structure": "a calculated one from the Alexandria database"}, "ground_state": {"method": "r²SCAN", "program": "our DFT code", "energy_above_hull_meV_per_atom": 96, "magnetic_order": "ferromagnetic", "kind_of_order_is_decided_in_this_method": false}, "notes_on_the_results": {"notes": ["The remaining notes are on the crystal's structure and ground state.", "DFT often gives a metal weak moments that the real one lacks, so this one's may not be real."]}, "run_times": {"this_property": ["Our DFT code, r²SCAN single point with Bader charges, 2 runs (7 atoms, 756 k-points, spin-polarised): 19 to 28 s each on 16 vCPUs."]}}